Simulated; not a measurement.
{"formula": "Sc3RhGaAl2Si2", "space_group": "Amm2", "property": "electric field gradients and quadrupole couplings", "method": {"name": "r²SCAN", "program": "dft", "known_error": "In our tests on 74 crystals, 83 quadrupole couplings of various elements lay typically 10% from the measured ones, and within 25% four times in five, though small ones can be far off."}, "notes": ["The gradients are for atoms at rest. Vzz is the tensor's principal value of largest size. A coupling is the size of eQVzz/h, for the isotope's tabulated quadrupole moment Q (Stone, IAEA, INDC(NDS)-0833, 2021). A site's number counts its element's sites in the structure's order."], "caution": "Some of these results are doubtful; see the notes after them.", "values": {"sites": {"Sc1": {"Vzz_1e21_V_per_m2": 1.46, "asymmetry": 0.21, "isotope": "45Sc", "quadrupole_coupling_size_MHz": 7.79, "highest_NQR_line_MHz": 1.66}, "Sc2": {"Vzz_1e21_V_per_m2": 1.32, "asymmetry": 0.74, "isotope": "45Sc", "quadrupole_coupling_size_MHz": 7.03, "highest_NQR_line_MHz": 1.42}, "Rh": {"Vzz_1e21_V_per_m2": 2.69, "asymmetry": 0.99}, "Ga": {"Vzz_1e21_V_per_m2": -6.82, "asymmetry": 0.51, "isotope": "69Ga", "quadrupole_coupling_size_MHz": 28.2, "highest_NQR_line_MHz": 14.7}, "Al": {"Vzz_1e21_V_per_m2": -2.5, "asymmetry": 0.53, "Vzz_axis": "along a", "isotope": "27Al", "quadrupole_coupling_size_MHz": 8.87, "highest_NQR_line_MHz": 2.54}, "Si": {"Vzz_1e21_V_per_m2": -2.38, "asymmetry": 0.59}}}, "structure": {"cell": {"a": 4.052, "b": 11.366, "c": 6.596}, "sites": [["Sc", "2a", 0, 0, 0], ["Sc", "4d", 0, 0.2088, 0.3715], ["Rh", "2a", 0, 0, 0.5852], ["Ga", "2b", 0.5, 0, 0.3356], ["Al", "4e", 0.5, 0.1191, 0.7013], ["Si", "4e", 0.5, 0.1677, 0.0803]], "relaxed_in": "r²SCAN", "starting_structure": "a calculated one from the Open Quantum Materials Database"}, "ground_state": {"method": "r²SCAN", "program": "dft", "energy_above_hull_meV_per_atom": 0, "magnetic_order": "none"}, "notes_on_the_results": {"notes": ["By Löwdin's projections, Al's p orbital along the axis of Vzz holds 0.96 electrons, and the two across it 0.71 each on average. These counts move charge from anions to cations, so they compare only between sites with like neighbours, and to about 0.03 electron. In our tests such counts followed large changes of a gradient, but not always those of about 10%.", "At Sc1, Sc2, Rh, Ga and Si, a coarser mesh of k-points may change the gradient by up to a quarter, or by 0.04 × 10²¹ V/m² where it is small.", "Where the asymmetry is near 1, Vzz's sign and axis say little."]}, "run_times": {"this_property": ["r²SCAN single point with electric field gradients, 2 runs (9 atoms): 14 s (1,300 k-points) and 29 s (2,560 k-points) on 16 vCPUs (AMD EPYC).", "r²SCAN single point (9 atoms, 576 k-points): 35 s on 4 vCPUs (AMD EPYC).", "Together these used 14 vCPU-minutes."]}}